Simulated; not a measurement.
{"formula": "Sc3Hf3MnSb2", "space_group": "P-62m", "property": "magnetic ordering temperature, exchange couplings and magnons", "method": {"name": "r²SCAN linear response, with a classical Monte Carlo", "program": "The DFT code and UppASD 6.0.2"}, "notes": ["These values belong to the calculated collinear order, which may well not be the real one, and another order would have others.", "The spins are turned slightly, with all the electrons free to relax, and the energy is mapped on E = −Σ J e·e over pairs of unit vectors, so a positive J favours parallel spins.", "The Curie–Weiss temperature is much rougher than an ordering temperature, and can have the wrong sign where couplings compete.", "A coupling's neighbours are the number of such pairs that an atom of its first site has, on average.", "The values leave out spin–orbit coupling.", "The remaining notes are on the crystal's structure and ground state.", "r²SCAN can give a metal moments that are too large, or that the real one lacks, and can choose the wrong order."], "values": {"curie_temperature_K": 256, "mean_field_temperature_K": 456, "curie_weiss_temperature_K": 456, "model_keeps_the_order": true, "magnon_bandwidth_meV": 179, "spin_wave_stiffness_meV_Å2": 389, "exchange_stiffness_pJ_per_m": 1.9, "mean_spins_with_what_they_induce_μB": {"Mn": 2.39}, "chief_couplings": [{"pair": "Mn–Mn", "distance_Å": 3.95, "neighbours": 2, "J_meV": 46.3}, {"pair": "Mn–Mn", "distance_Å": 8.58, "neighbours": 12, "J_meV": 0.9}, {"pair": "Mn–Mn", "distance_Å": 10.97, "neighbours": 12, "J_meV": 1.2}]}, "structure": {"cell": {"a": 7.618, "c": 3.949}, "sites": [["Sc", "3f", 0.3959, 0, 0], ["Hf", "3g", 0.7693, 0, 0.5], ["Mn", "1a", 0, 0, 0], ["Sb", "2d", "1/3", "2/3", 0.5]], "relaxed_in": "r²SCAN", "starting_structure": "a calculated one from the Open Quantum Materials Database"}, "ground_state": {"method": "r²SCAN", "program": "dft", "energy_above_hull_meV_per_atom": 50, "magnetic_order": "ferromagnetic"}, "notes_on_the_results": {"notes": ["In this calculation it is a metal.", "All of one atom's couplings add up to: Mn +118 meV. The model fades them out between 12 and 24 Å, and each sum is of the faded ones, though the chief couplings are given whole.", "In the model this order is stable against every small turn, so no spiral, canting or other order lies lower.", "The magnons are from linear spin-wave theory without anisotropy. Their stiffness is the geometric mean of three principal values that run from 230 to 1200 meV Å². The higher magnons would be broadened by the electrons' spin flips.", "The response is on a k-mesh of 637 points, with a smearing of 0.1 eV.", "A metal's distant couplings converge slowly. In our test on 142 metals of up to 16 atoms, by the force theorem, a k-mesh 1.5 times as fine, with the couplings faded out by 36 Å, changed the mean-field temperature by a median 1%. It changed those stiffnesses and magnon speeds that we would give as values by a median 3%, and one in ten by over 14%, and it reversed the order's stability against small turns in 9 of the metals."]}, "run_times": {"this_property": ["r²SCAN single point (9 atoms, 112 k-points, spin-polarised, light settings): 14 s on 4 vCPUs (AMD EPYC).", "r²SCAN single point with exchange couplings (9 atoms, 637 k-points, spin-polarised): 4.5 min on 16 vCPUs (Intel Xeon).", "UppASD, classical Heisenberg Monte Carlo temperature scan with the model's ground state and spin waves (1 spin and 150 couplings per cell, supercells of some thousands of spins): 2.7 min on 2 vCPUs (AMD EPYC).", "Together these used 78 vCPU-minutes."]}}